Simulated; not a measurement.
{"formula": "K6Br5", "space_group": "C2/m", "property": "magnetic ground state among collinear orders", "method": {"name": "r²SCAN+rVV10", "program": "dft", "known_error": "On insulators without a U in our tests, it told rightly whether a magnet has a net moment or is an antiferromagnet in 124 of 135, missed measured ordered moments by 0.4 μB on average, and gave an order to 9 of 22 that really have none. Its competing phases and elements may have used any of our builds. Put on one zero, their energies agreed within 0.13 meV per atom in nine of ten, but about one magnetic run in fifty ended in another state."}, "notes": ["The moments are spins alone, and a site's is that within a sphere whose radius is about 0.4 of its atom's shortest bond.", "A label such as K1 counts that element's sites, in the structure's order."], "caution": "Some of these results are doubtful; see the notes after them.", "structure": {"cell": {"a": 8.026, "b": 13.897, "c": 8.026, "beta": 109.5}, "sites": [["K", "4i", 0.2515, 0, 0.7501], ["K", "8j", 0.2514, 0.1658, 0.2514], ["Br", "2a", 0, 0, 0], ["Br", "4g", 0, 0.332, 0], ["Br", "4h", 0, 0.1664, 0.5]], "relaxed_in": "r²SCAN+rVV10", "starting_structure": "a calculated one from the Alexandria database"}, "values": {"magnetic_order": "antiferromagnetic", "kind_of_order_is_decided_in_this_method": true, "net_moment_μB_per_formula_unit": 0.0, "site_moments_μB": {"K1": [0.02, -0.02], "K2": [0.02, -0.02]}, "list_of_orders": [{"order": "the ground state's order (spins opposed in none of the K1–K2 pairs at 4.61 Å, all of the K1–K1 pairs at 4.62 Å, 2/3 of the K1–K2 pairs at 4.64 Å, none of the K1–K1 pairs at 4.65 Å, none of the K2–K2 pairs at 6.52 Å, none of the K1–K1 pairs at 6.54 Å, 2/3 of the K2–K2 pairs at 6.55 Å, half of the K1–K2 pairs at 6.56 Å and all of the K1–K1 pairs at 6.57 Å)", "energy_meV_per_magnetic_atom": -3.0}, {"order": "spins opposed in none of the K1–K2 pairs at 4.61 Å, all of the K1–K1 pairs at 4.62 Å, 5/6 of the K1–K2 pairs at 4.64 Å, all of the K1–K1 pairs at 4.65 Å, none of the K2–K2 pairs at 6.52 Å, none of the K1–K1 pairs at 6.54 Å, 2/3 of the K2–K2 pairs at 6.55 Å, half of the K1–K2 pairs at 6.56 Å and none of the K1–K1 pairs at 6.57 Å", "energy_meV_per_magnetic_atom": -2.6}, {"order": "spins opposed in 1/4 of the Br2–K2 pairs at 3.28 Å, none of the K1–K2 pairs at 4.61 Å, none of the K1–K1 pairs at 4.62 Å, half of the K1–K2 pairs at 4.64 Å, all of the K1–K1 pairs at 4.65 Å, none of the K2–K2 pairs at 6.52 Å, none of the K1–K1 pairs at 6.54 Å, 2/3 of the K2–K2 pairs at 6.55 Å, half of the K1–K2 pairs at 6.56 Å and all of the K1–K1 pairs at 6.57 Å", "energy_meV_per_magnetic_atom": -2.3}, {"order": "parallel spins", "energy_meV_per_magnetic_atom": 0}]}, "ground_state": {"method": "r²SCAN+rVV10", "program": "dft", "energy_above_hull_meV_per_atom": 36}, "notes_on_the_results": {"notes": ["By their coarse meshes of k-points, the list's energies can be several meV off.", "Spins are opposed in all of the K1–K1 pairs at 4.62 Å and in 2/3 of the K1–K2 pairs at 4.64 Å. Each spin is spread over several atoms or lies between them. The spin density's absolute value adds up to 0.92 μB per formula unit, and the moments within atomic spheres, without their signs, to 0.10. The state that counts as parallel spins has a net moment of 1.00 μB per formula unit.", "This is the lowest state found from 17 collinear starts. The list's distances and energies, per K, are from rougher runs with fewer k-points, on the structure relaxed from parallel spins. With the full k-points, and relaxed only where that promised a gain, this state lies 2.9 meV per K below parallel spins. Relaxing this order promised next to no gain, so its structure is the one to which the parallel start relaxed. Most of the moment lies outside the spheres of the atoms that count as magnetic, so these energies aren't couplings between those atoms' spins. The list leaves out the starts that lost their opposed spins, or that were compared only on other k-points, and some higher states. In the list, the state at 0 is a metal."]}}